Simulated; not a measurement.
{"formula": "Ir3Cu", "space_group": "R-3m", "property": "electron–phonon coupling and superconductivity", "method": {"name": "Harmonic phonons and their coupling to the electrons by linear response in PBEsol, with spin–orbit coupling, and then the isotropic Eliashberg equations, with an assumed μ* of 0.13, the conventional value (arXiv:cond-mat/9604124), which we take at the phonons' root mean square energy", "program": "dft", "known_error": "In our tests on 11 heavy superconductors it gave 0.4 to 3.4 times the measured transition temperatures, and typically 0.8 times."}, "notes": ["The mesh of phonons stands for a supercell 12 Å wide. The electrons' smearing of 0.4 eV, with which the phonons were calculated, can hide a weak charge-density wave.", "A transition temperature of zero means that none was found down to 0.1 K.", "It's in PBEsol since the DFT code's linear response in r²SCAN doesn't take spin–orbit coupling."], "caution": "Some of these results are doubtful; see the notes after them.", "values": {"electron_phonon_coupling_lambda": 0.32, "lambda_by_the_element_that_moves": {"Ir": 0.26, "Cu": 0.06}, "three_lowest_branches_share_of_lambda_percent": 31, "most_strongly_coupled_share_of_the_zone_that_gives_half_of_lambda_percent": 39, "superconducting_temperature_K": 0.0, "superconducting_temperature_at_other_mu_star_K": {"0.10": 0.15, "0.16": 0}, "superconducting_temperature_anisotropic_K": 0.0, "sommerfeld_coefficient_with_phonon_enhancement_mJ_per_K2_per_mol_of_formula_units": 9.5, "states_of_both_spins_at_fermi_level_per_eV_per_atom": 0.77, "plasma_energy_eV": 6.8, "root_mean_square_fermi_speed_1e6_m_per_s": 0.56, "coupling_weighted_logarithmic_mean_phonon_energy_meV": 18, "coupling_weighted_root_mean_square_phonon_energy_meV": 19, "lambda_times_mean_square_phonon_energy_meV2": 110, "phonon_energy_below_which_half_of_lambda_lies_meV": 18, "highest_phonon_energy_meV": 31}, "structure": {"cell": {"a": 2.704, "c": 25.906}, "sites": [["Ir", "3a", 0, 0, 0], ["Ir", "6c", 0, 0, 0.2483], ["Cu", "3b", 0, 0, 0.5]], "relaxed_in": "r²SCAN", "starting_structure": "a calculated one from the Alexandria database"}, "ground_state": {"method": "r²SCAN", "program": "dft", "energy_above_hull_meV_per_atom": 42, "magnetic_order": "none"}, "notes_on_the_results": {"notes": ["The values aren't for the structure given, but for the one to which it relaxes again in PBEsol without spin–orbit coupling, where its volume is 1.1% smaller.", "With an eighth of the points on the mesh for the Fermi surface, λ comes out 14% higher. That is usually mostly the coarser mesh's own error, and no error bar. The full mesh's density of states is within 3% of the converged one. The phonons' own mesh wasn't refined. The phonons were calculated directly at none of the wavevectors that would double the primitive cell, so an instability there could be missed."]}, "run_times": {"this_property": ["PBEsol single point (4 atoms, 169 k-points): 4 s on 4 vCPUs (Intel Xeon).", "PBEsol relaxation (4 atoms, 784 k-points, 5 steps): 14 s on 4 vCPUs (AMD EPYC).", "PBEsol relaxation (4 atoms, 4,563 k-points, 5 steps): 14 s on 16 vCPUs (AMD EPYC).", "PBEsol+SOC DFPT electron–phonon coupling with its ground state, Boltzmann resistivity and Eliashberg equations (4 atoms, 675 k-points, 25-point q-mesh, 12,800-point fine k- and q-mesh): 6.6 h on 60 vCPUs (Intel Xeon).", "Together these used 398 vCPU-hours."]}}